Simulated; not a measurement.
{"formula": "Re", "space_group": "P6_3/mmc", "property": "the elastic constants, and the bulk, shear and Young's moduli", "method": {"name": "small strains, starting from the crystal as relaxed in PBE", "program": "our DFT code", "run_in": "PBE", "as_run": ["Our DFT code strained the relaxed crystal, in PBE."], "in_general": "The cell is strained slightly along each independent direction, its atoms are relaxed, and the elastic constants are read from the stresses, in the ground state's own method and magnetic order. The moduli are Hill's means for a dense polycrystal at 0 K. They say how a perfect crystal gives at first, and nothing of when it yields or breaks. Our DFT code, VASP or ABINIT gives the forces and stresses, and our own scripts fit the constants to them. Outside our DFT code they also relax the atoms, and they correct VASP's stress for its cutoff."}, "notes": ["Our DFT code strained the relaxed crystal, in PBE."], "values": {"bulk_modulus_in_GPa": 367, "shear_modulus_in_GPa": 174, "Young's_modulus_in_GPa": 451}, "structure": {"cell": {"a": 2.775, "c": 4.484}, "sites": [["Re", "2c", "1/3", "2/3", 0.25]], "relaxed_in": "PBE", "starting_structure": "a measured one from the Crystallography Open Database"}, "notes_on_the_results": {"notes": ["Elastic constants in GPa (atoms relaxed under strains of about 2%, x along a and y in the plane of a and b): C₁₁ = 615, C₁₂ = 271, C₁₃ = 216, C₃₃ = 668, C₄₄ = 155.", "A polycrystal, by Hill's mean: bulk modulus 367 GPa, shear modulus 174 GPa, Young's modulus 451 GPa, Poisson's ratio 0.30."]}, "run_times": {"this_calculation": ["Our DFT code, PBE relaxation in a fixed cell for the elastic constants, 2 runs (2 atoms, 15,138 k-points, 1 step): 5 s each on 4 vCPUs (AMD EPYC).", "Our DFT code, PBE relaxation in a fixed cell for the elastic constants, 2 runs (2 atoms, 15,138 k-points): 18 s (3 steps) and 26 s (7 steps) on 16 vCPUs (AMD EPYC).", "Together these used 12 vCPU-minutes."]}}